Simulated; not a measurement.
{"formula": "Cu3AsTe4", "space_group": "Pmn2_1", "property": "band gap", "method": {"name": "HSE06, without phonons or spin–orbit coupling, but for the values that name the coupling", "program": "dft", "known_error": "In our tests HSE06 closed several narrow gaps, of up to 0.3 eV, and an optical one of 0.75 eV. A zero can also be false where the real crystal has a lower symmetry."}, "notes": ["The calculation keeps the crystal's symmetry, so it could miss a gap that needs orbitals or charges to order, or atoms to pair."], "values": {"band_gap_eV": 0.0, "band_gap_with_spin_orbit_eV": 0.0}, "structure": {"cell": {"a": 8.369, "b": 7.188, "c": 6.92}, "sites": [["Cu", "2a", 0, 0.1645, 0], ["Cu", "4b", 0.249, 0.3284, 0.4985], ["As", "2a", 0, 0.8313, 0.5001], ["Te", "2a", 0, 0.1773, 0.6336], ["Te", "2a", 0, 0.8301, 0.1123], ["Te", "4b", 0.2387, 0.3431, 0.1332]], "relaxed_in": "r²SCAN+rVV10", "starting_structure": "a calculated one from the Alexandria database"}, "ground_state": {"method": "r²SCAN+rVV10", "program": "dft", "energy_above_hull_meV_per_atom": 24, "band_gap_eV": 0.0, "band_gap_with_spin_orbit_eV": 0.0, "magnetic_order": "none"}, "notes_on_the_results": {"notes": ["When HSE06 is made self-consistent with spin–orbit coupling, there is still no gap.", "The remaining notes are on the crystal's structure and ground state.", "Another structure of this formula, one built by analogy with a form of Cu₃AsSe₄, in space group I-42m, lies 11 meV per atom below the crystal."]}, "run_times": {"this_property": ["HSE06 single point with band energies (16 atoms, 32 k-points, bands at 7 k-points): 84 s on 16 vCPUs (AMD EPYC).", "HSE06 single point (16 atoms, 32 k-points): 50 s on 16 vCPUs (AMD EPYC).", "r²SCAN+SOC single point with band energies (16 atoms, 72 k-points, with a search for the band edges over many further k-points): 60 s on 16 vCPUs (AMD EPYC).", "HSE06+SOC single point with band energies (16 atoms, 32 k-points, bands at 4 k-points): 23 min on 8 vCPUs (AMD EPYC).", "r²SCAN single point (16 atoms, 24 k-points): 15 s on 4 vCPUs (AMD EPYC).", "r²SCAN single point (16 atoms, 200 k-points): 29 s on 16 vCPUs (AMD EPYC).", "r²SCAN single point with band energies (16 atoms, 120 k-points, bands at 126 k-points): 45 s on 16 vCPUs (AMD EPYC).", "Together these used 4.3 vCPU-hours."]}}